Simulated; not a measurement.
{"formula": "LaSc3(BO3)4", "space_group": "C2/c", "property": "dielectric response", "method": {"name": "r²SCAN perturbation theory, at 0 K", "program": "dft", "known_error": "In our tests against measurements, in r²SCAN, electronic permittivities under 5, in transition metals' compounds, were typically 10% off (4 crystals), and static ones under 20 were 4% off (85, mostly measured at room temperature)."}, "notes": ["The indices and the reflectance, at normal incidence, hold well below the gap and above the vibrations, and the polarisability is by Clausius and Mossotti's relation. A single permittivity is a mean over directions, and the single index and the reflectance follow from the mean electronic permittivity. The principal indices are listed lowest first, and the birefringence is their spread.", "Tensors have x along a and y in the plane of a and b, and a Born tensor is that of the atom at its site's listed position, with a row for each direction of the field. An element's sites are numbered in the structure's order.", "The listed frequencies are harmonic, at Γ and transverse, with each degenerate set given once. Stability away from Γ wasn't calculated.", "The remaining notes are on the crystal's structure and ground state.", "The gap in r²SCAN is typically 20 to 30% too narrow, by our tests."], "values": {"static_permittivity": 14.6, "electronic_permittivity": 3.5, "ionic_permittivity": 11.1, "refractive_index": 1.87, "principal_refractive_indices": [1.814, 1.9, 1.901], "birefringence": 0.088, "reflectance_below_the_gap": 0.092, "electronic_polarisability_Å3_per_formula_unit": 24.2, "static_permittivity_tensor": [[16.9, 0, 2.5], [0, 12.6, 0], [2.5, 0, 14.2]], "electronic_permittivity_tensor": [[3.45, 0, 0.16], [0, 3.61, 0], [0.16, 0, 3.46]], "born_charges_e": [{"site": "La", "mean": 4.16, "tensor": [[4.17, 0, 0], [0, 4.16, 0], [0.03, 0, 4.15]]}, {"site": "Sc1", "mean": 3.92, "tensor": [[4.13, 0, -0.13], [0, 3.8, 0], [-0.15, 0, 3.84]]}, {"site": "Sc2", "mean": 3.93, "tensor": [[3.87, 0.14, -0.14], [0.11, 3.84, 0.15], [-0.16, 0.22, 4.09]]}, {"site": "B1", "mean": 2.4, "tensor": [[1.9, -0.11, 1.08], [-0.06, 3.22, 0.22], [1.09, 0.17, 2.07]]}, {"site": "B2", "mean": 2.4, "tensor": [[2.18, 0.07, 1.25], [0.06, 3.18, 0.15], [1.23, 0.17, 1.85]]}, {"site": "O1", "mean": -2.14, "tensor": [[-1.63, -0.49, -0.61], [-0.53, -1.95, -0.08], [-0.54, -0.01, -2.86]]}, {"site": "O2", "mean": -2.12, "tensor": [[-2.03, 0.8, -0.42], [0.79, -2.24, -0.21], [-0.42, -0.17, -2.1]]}, {"site": "O3", "mean": -2.11, "tensor": [[-1.99, -0.8, -0.56], [-0.84, -1.98, -0.12], [-0.55, -0.15, -2.35]]}, {"site": "O4", "mean": -2.14, "tensor": [[-2.02, 0.66, -0.5], [0.62, -2.09, 0.13], [-0.53, 0.15, -2.29]]}, {"site": "O5", "mean": -2.14, "tensor": [[-2.36, 0.23, -0.05], [0.29, -2.92, -0.2], [-0.06, -0.21, -1.15]]}, {"site": "O6", "mean": -2.12, "tensor": [[-2.06, -0.04, 0.01], [-0.08, -3.04, -0.02], [0, 0.01, -1.27]]}], "infrared_active_frequencies_cm-1": [45, 85, 95, 115, 127, 149, 164, 169, 190, 202, 206, 213, 226, 233, 242, 259, 269, 279, 280, 282, 298, 307, 330, 332, 354, 366, 373, 377, 387, 389, 417, 426, 452, 575, 577, 594, 617, 630, 650, 656, 663, 698, 733, 736, 748, 955, 956, 980, 987, 1208, 1211, 1232, 1245, 1262, 1267, 1298, 1355], "permittivity_that_each_adds": [2.61, 0.72, 0.68, 0.01, 0.54, 0.0, 0.01, 0.15, 0.0, 0.12, 0.13, 0.16, 0.33, 0.0, 0.17, 0.02, 0.33, 0.61, 0.0, 0.04, 0.76, 0.01, 0.05, 0.31, 0.21, 0.95, 0.32, 0.1, 0.79, 0.0, 0.05, 0.04, 0.0, 0.0, 0.0, 0.0, 0.0, 0.0, 0.0, 0.01, 0.01, 0.18, 0.0, 0.02, 0.0, 0.0, 0.0, 0.0, 0.0, 0.01, 0.21, 0.22, 0.03, 0.02, 0.04, 0.06, 0.03], "other_optical_frequencies_cm-1": [46, 64, 86, 114, 133, 141, 155, 165, 167, 175, 179, 188, 193, 229, 231, 239, 241, 246, 265, 269, 275, 279, 294, 301, 320, 321, 335, 337, 355, 361, 376, 379, 385, 422, 444, 447, 583, 599, 602, 611, 631, 649, 650, 662, 719, 723, 739, 741, 964, 969, 977, 991, 1221, 1226, 1241, 1247, 1260, 1262, 1309, 1322], "highest_polar_longitudinal_frequency_cm-1": 1426}, "measured": ["Measured on LaSc3(BO3)4 (phase not stated): refractive index 1.828 (single crystal, at 1000 nm, along z).", "Measured on LaSc3(BO3)4 (phase not stated): refractive index 1.828 (single crystal, at 1000 nm, along x)."], "structure": {"cell": {"a": 7.732, "b": 9.886, "c": 12.071, "beta": 105.33}, "sites": [["La", "4e", 0, 0.0372, 0.25], ["Sc", "4e", 0, 0.575, 0.25], ["Sc", "8f", 0.0487, 0.2509, 0.5258], ["B", "8f", 0.2014, 0.3056, 0.2258], ["B", "8f", 0.246, 0.025, 0.0002], ["O", "8f", 0.0684, 0.24, 0.1468], ["O", "8f", 0.0994, 0.0922, 0.9334], ["O", "8f", 0.11, 0.4062, 0.9313], ["O", "8f", 0.1634, 0.2716, 0.7061], ["O", "8f", 0.2025, 0.4428, 0.2417], ["O", "8f", 0.245, 0.1145, 0.4934]], "relaxed_in": "r²SCAN", "starting_structure": "a measured one from the Crystallography Open Database"}, "ground_state": {"method": "r²SCAN", "program": "dft", "energy_above_hull_meV_per_atom": 0, "magnetic_order": "none"}, "notes_on_the_results": {"notes": ["Of the 11.1 that the ions add to the mean permittivity, 2.61 comes from the vibration at 45 cm⁻¹ (kinetic energy 45% O, 33% La and 18% Sc) and 0.95 from that at 366 cm⁻¹ (57% O and 38% Sc). The polar vibrations' mean frequency, weighted by what each adds and taken over inverse squares, is 84 cm⁻¹.", "The lowest optical vibration's kinetic energy is 45% O, 33% La and 18% Sc, and the highest one's 70% B and 30% O.", "The structure's symmetry forbids piezoelectricity."]}, "run_times": {"this_property": ["r²SCAN DFPT Γ-point phonons, permittivity and Born charges with their ground state (40 atoms, 24 k-points, further k-points of its own for the field's response): 1.8 min on 16 vCPUs (AMD EPYC)."]}}